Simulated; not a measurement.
{"formula": "RbGa2P5O16", "space_group": "Pc", "property": "effective masses", "method": {"name": "r²SCAN without spin–orbit coupling or phonons, as the bare bands' conductivity masses, averaged over each edge's carriers at 300 K", "program": "The DFT code and BoltzTraP2 26.3.1", "known_error": "We have no test on bands as narrow as its holes', whose masses depend strongly on the functional, and whose real carriers often hop as small polarons, while in our tests the electrons' masses of 12 semiconductors were 8% off HSE06's."}, "notes": ["A carrier's mass is the harmonic mean over directions.", "The distance to the next band is the least at one k-point, among the states within 0.1 eV of the edge.", "A density-of-states mass gives the effective density of states at 300 K, and can lie under the conductivity mass where a band isn't parabolic.", "Values are capped at 50 mₑ. A heavier mass is only rough, and the interpolation's noise can make it far too light.", "The remaining notes are on the crystal's structure and ground state.", "The gap in r²SCAN is typically 20 to 30% too narrow, by our tests."], "structure": {"cell": {"a": 7.41, "b": 9.221, "c": 10.209, "beta": 112.09}, "sites": [["Rb", "2a", 0.0032, 0.2033, 0.0069], ["Ga", "2a", 0.0625, 0.3687, 0.6021], ["Ga", "2a", 0.6218, 0.1384, 0.2094], ["P", "2a", 0.3755, 0.137, 0.6115], ["P", "2a", 0.4241, 0.2944, 0.8686], ["P", "2a", 0.477, 0.4565, 0.2284], ["P", "2a", 0.7136, 0.126, 0.5397], ["P", "2a", 0.8771, 0.4156, 0.2693], ["O", "2a", 0.1745, 0.1976, 0.5464], ["O", "2a", 0.2058, 0.2953, 0.8058], ["O", "2a", 0.3058, 0.4788, 0.6134], ["O", "2a", 0.3817, 0.024, 0.139], ["O", "2a", 0.4736, 0.2974, 0.2569], ["O", "2a", 0.4923, 0.177, 0.5169], ["O", "2a", 0.4995, 0.2156, 0.7582], ["O", "2a", 0.5075, 0.4554, 0.8715], ["O", "2a", 0.5255, 0.2295, 0.0093], ["O", "2a", 0.6657, 0.4941, 0.198], ["O", "2a", 0.701, 0.0626, 0.3997], ["O", "2a", 0.7662, 0.0116, 0.655], ["O", "2a", 0.8342, 0.2614, 0.586], ["O", "2a", 0.8476, 0.2537, 0.2507], ["O", "2a", 0.9531, 0.4637, 0.4218], ["O", "2a", 0.9924, 0.4659, 0.1841]], "relaxed_in": "r²SCAN", "starting_structure": "a measured one from the Crystallography Open Database"}, "values": {"electron_mass_mₑ": 0.53, "electron_masses_by_direction_mₑ": {"along b": 0.48, "at 6° from a": 0.53, "at 6° from the normal to the ab plane": 0.56}, "electron_density_of_states_mass_mₑ": 0.52, "effective_density_of_conduction_states_at_300_K_per_cm3": 9.4e+18, "conduction_bottom_at": "Γ", "distance_to_the_next_conduction_band_eV": 1.18, "hole_mass_mₑ": 12, "hole_masses_by_direction_mₑ": {"at 3° from c": 6.8, "along b": 10, "at 3° from the normal to the bc plane": "over 50"}, "hole_density_of_states_mass_mₑ": 8.5, "effective_density_of_valence_states_at_300_K_per_cm3": 6.3e+20, "valence_top_at": "Γ", "distance_to_the_next_valence_band_eV": 0.0}, "ground_state": {"method": "r²SCAN", "program": "dft", "energy_above_hull_meV_per_atom": 0, "magnetic_order": "none"}, "notes_on_the_results": {"notes": ["Holes, whose edge lies at Γ: 6.82 mₑ at 3° from c, 10.4 along b and 84 at 3° from the normal to the bc plane, with a harmonic mean of 11.8. Their density-of-states mass, with all bands and valleys, is 8.55 mₑ. At the edge's own wavevector, the next band lies 0.16 eV lower. Among the states within 0.1 eV of the edge, that vertical distance falls to zero."]}, "run_times": {"this_property": ["r²SCAN single point with band energies, 5 runs (48 atoms, 20 k-points): from 37 s (bands at 32 k-points) to 5.2 min (bands at 320 k-points) on 16 vCPUs, summing to 14 min.", "BoltzTraP2, band interpolation and Boltzmann transport (48 atoms, 5 bands, 304 irreducible k-points): 2 s on 4 vCPUs (AMD EPYC).", "Together these used 3.7 vCPU-hours."]}}